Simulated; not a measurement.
{"title": "BH* → B* + H*, bridging neighbouring atoms of two dimers in one row (Si and Si) on Si₀.₅Ge₀.₅(001)-2×1, strained to the lattice of Si (−2.0%)", "sort": "decomposition of an adsorbed fragment", "process": "epitaxy on Si₀.₅Ge₀.₅ from the vapour, or its doping, pretreatment or contamination", "equation": "BH* → B* + H*", "surface": "Si₀.₅Ge₀.₅(001)-2×1, strained to the lattice of Si (−2.0%): rows of dimers, eight to a cell. It is clean but for the reacting site. The site is neighbouring atoms of two dimers in one row (Si and Si), which the group bridges. In the equation, * marks a group on the surface.", "series": [{"series": "decomposition of an adsorbed fragment, as the reaction changes (crystal: Si₀.₅Ge₀.₅; face: (001)-2×1; cover of the other sites: none; strain: that of growth on Si; bridging neighbouring atoms of two dimers in one row (Si and Si))", "what_changes": "the reaction", "here": "BH* → B* + H*"}, {"series": "decomposition of an adsorbed fragment, as the crystal changes (reaction: BH* → B* + H*; face: (001)-2×1; cover of the other sites: none; strain: that of growth on Si; bridging neighbouring atoms of two dimers in one row (Si and Si))", "what_changes": "the crystal", "here": "Si₀.₅Ge₀.₅"}, {"series": "decomposition of an adsorbed fragment, as the site changes (reaction: BH* → B* + H*; crystal: Si₀.₅Ge₀.₅; face: (001)-2×1; cover of the other sites: none; strain: that of growth on Si)", "what_changes": "the site", "here": "bridging neighbouring atoms of two dimers in one row (Si and Si)"}], "method": {"slab": "The slab has 7 atomic layers, and was built, before its strain, at the weighted mean of the r²SCAN+rVV10 lattice constants of Si and Ge. Its atoms are in one fixed random arrangement, apart from the site's, and other arrangements would give other values. Its lowest two layers are held, as is the underside's ending of H. The top's reconstruction and cover were chosen, and weren't tested against others. For this record DFT relaxed all but the 64 held atoms of the slab's 146 (BGe₅₆Si₅₆H₃₃), in a periodic cell of 15.37 by 15.37 Å at 90° (2.36 nm²) that is 22.5 Å high.", "dft": "Plane-wave PAW DFT in our DFT code, with a cutoff of 510 eV (around which the plane waves fade out), the single k-point (0.25, 0.25), Gaussian smearing of 0.02 eV and a dipole correction. Structures were converged on r²SCAN+rVV10's own forces, to 0.03 eV/Å unless a doubt says otherwise, by our optimiser, in which a learned potential only chooses the next point. Each energy is then a single point with a search for lower electronic states, magnetic ones included. The values in HSE06-D3(BJ), rev-vdW-DF2 and RPBE are such single points on r²SCAN+rVV10's structures, and not those methods' own minima or saddles. RPBE has no dispersion term, so can put a state that dispersion binds, as it does a large adsorbed molecule, far too high.", "search": "Paths were searched with the potential PET-MAD (PET-MAD-S 1.6, learned from r²SCAN without spin), with D3(BJ) added. From 4 choices of reacting atoms it relaxed 97 poses with the bonds half made, tried to climb from 4 of them to saddles, and drove the bonds from 10 other starts, and found 11 paths, repeats included. The choices were of these sorts: the group's H moves to a surface Ge atom that is bonded to its site; the group's H moves to a surface Ge atom that is three or more bonds from its site; the group's H moves to a surface Si atom that is three or more bonds from its site. 3 of the lowest paths were then tried in DFT. The record gives one that runs downhill from the gas if there is one, and otherwise the lowest, preferring those without side reactions. Each saddle has a negative curvature in DFT, and was followed down on both sides. A lower path, or another reaction altogether, may exist.", "zero_point_terms": "They are harmonic, from the vibrations of 8 atoms at and around the reacting bonds, with all the others held. Each is for r²SCAN+rVV10's own states, and needn't suit a method whose value is between others.", "warnings": "The optimiser's points go through the program's interface for dynamics, which can warn of a trajectory's energy whenever the search jumps to an unrelated structure. A real change of electronic state at a given structure shows against its single point, and is then listed as a doubt."}, "known_errors": ["This sort of step missed our check against measurements. Against a barrier that we estimated from the measured lifetime of SiH₃ on Si(001) and an assumed prefactor, with zero-point terms added and the lowest of our mechanisms, r²SCAN+rVV10 was 0.34 eV too low (36% of its size). On the same structures the error was 0.34 eV (37%) in HSE06-D3(BJ), 0.53 eV (56%) in rev-vdW-DF2, 0.40 eV (43%) in RPBE.", "In 94 random steps of this kind, a second search with two to four times the tries found a path more than 0.1 eV lower, or one with no barrier, in 6, where barriers averaged 1.0 eV. Six slower ones hadn't ended, and neither search can find a mechanism that wasn't among its routes.", "On our structures, mostly of non-metals, VASP's single points repeated 133 of r²SCAN+rVV10's barriers to 0.008 eV on average (1% of their mean size), and 159 reaction energies to 0.012 eV (1%). A finer k-mesh moved such values by under 0.01 eV on average (under 1%), and by 0.17 eV at most.", "Energies are electronic ones, extrapolated to no smearing, with no zero-point, thermal or entropy terms and no spin–orbit coupling. They hold for this slab and coverage, and the slab's size wasn't varied for this case."], "doubts": ["Some of these results are doubtful; see the notes after them."], "reacting_bonds": {"site_and_mechanism": "the group's H moves to a surface Ge atom that is bonded to its site", "bonds_to_form": ["H146–Ge12"], "bonds_to_break": ["B145–H146"]}, "outcome": "One saddle was found on the path.", "values": [{"quantity": "barrier", "definition": "The energy of the saddle less that of the surface before the step.", "eV": {"r²SCAN+rVV10": 2.05, "HSE06-D3(BJ)": 2.19, "rev-vdW-DF2": 1.95, "RPBE": 1.96}, "agreement": "The slab's 3 methods with dispersion span 0.24 eV, or 12% of r²SCAN+rVV10's value.", "zero_point_term_to_add_eV": {"r²SCAN+rVV10": -0.12}}, {"quantity": "reverse barrier", "definition": "The energy of the saddle less that of the path's end.", "eV": {"r²SCAN+rVV10": 1.43, "HSE06-D3(BJ)": 1.42, "rev-vdW-DF2": 1.25, "RPBE": 1.26}, "agreement": "The slab's 3 methods with dispersion span 0.18 eV, or 13% of r²SCAN+rVV10's value.", "zero_point_term_to_add_eV": {"r²SCAN+rVV10": -0.08}}, {"quantity": "reaction energy", "definition": "The energy of the path's end less that of the surface before the step. It's negative where the step releases energy. The product is the minimum in which this path ends, and may not be the lowest.", "eV": {"r²SCAN+rVV10": 0.62, "HSE06-D3(BJ)": 0.78, "rev-vdW-DF2": 0.7, "RPBE": 0.69}, "agreement": "The slab's 3 methods with dispersion agree on the sign, and span 0.16 eV, or 26% of r²SCAN+rVV10's value. RPBE, without dispersion, has the same sign as r²SCAN+rVV10.", "zero_point_term_to_add_eV": {"r²SCAN+rVV10": -0.04}}], "rate_constants": {"about": "log₁₀ of rates in s⁻¹ over one saddle at one site, by harmonic transition-state theory. Each takes its method's energies, and r²SCAN+rVV10's quantum vibrations of the atoms that the zero-point terms cover, with those under 50 cm⁻¹ raised to that. The spread is that of the methods with dispersion. It isn't the whole error, since tunnelling, other paths, anharmonic motion and the other atoms' entropy are left out. None is given where a barrier is too low for the theory, or from a molecule that the method binds by under 3kT. They haven't been checked against measurements, and aren't rates of growth or etching.", "tables": [{"of": "From the surface before the step over the saddle.", "rates": [{"celsius": 400, "log10_per_second": {"r²SCAN+rVV10": -1.2, "HSE06-D3(BJ)": -2.3, "rev-vdW-DF2": -0.5, "RPBE": -0.6}, "spread_in_decades": 1.8}, {"celsius": 600, "log10_per_second": {"r²SCAN+rVV10": 2.2, "HSE06-D3(BJ)": 1.3, "rev-vdW-DF2": 2.7, "RPBE": 2.7}, "spread_in_decades": 1.4}, {"celsius": 800, "log10_per_second": {"r²SCAN+rVV10": 4.3, "HSE06-D3(BJ)": 3.6, "rev-vdW-DF2": 4.8, "RPBE": 4.7}, "spread_in_decades": 1.2}, {"celsius": 1000, "log10_per_second": {"r²SCAN+rVV10": 5.8, "HSE06-D3(BJ)": 5.2, "rev-vdW-DF2": 6.2, "RPBE": 6.1}, "spread_in_decades": 1.0}]}, {"of": "Backwards from the path's end over the saddle.", "rates": [{"celsius": 400, "log10_per_second": {"r²SCAN+rVV10": 3.1, "HSE06-D3(BJ)": 3.2, "rev-vdW-DF2": 4.4, "RPBE": 4.3}, "spread_in_decades": 1.3}, {"celsius": 600, "log10_per_second": {"r²SCAN+rVV10": 5.5, "HSE06-D3(BJ)": 5.5, "rev-vdW-DF2": 6.5, "RPBE": 6.4}, "spread_in_decades": 1.0}, {"celsius": 800, "log10_per_second": {"r²SCAN+rVV10": 7.0, "HSE06-D3(BJ)": 7.0, "rev-vdW-DF2": 7.8, "RPBE": 7.7}, "spread_in_decades": 0.8}, {"celsius": 1000, "log10_per_second": {"r²SCAN+rVV10": 8.0, "HSE06-D3(BJ)": 8.1, "rev-vdW-DF2": 8.7, "RPBE": 8.7}, "spread_in_decades": 0.7}]}]}, "notes": ["A separate search over sites and conformers found no product of this equation alone that lies more than 0.05 eV below this path's.", "Some of this surface's bare mixed dimers have Si up, as a row's tilts were started alternating. ", "HSE06-D3(BJ)'s values are less sure, since the program warned of the surface before the step, the path's start, the saddle and the path's end (dispersion reference change)."], "states": {"about": "All of these are r²SCAN+rVV10's, unless a key names another method. An atom's number is its place in the cell, and a bonded neighbour is any atom within about 1.3 times the sum of the covalent radii, which at a saddle can be a mere contact. Energies count from the surface before the step, with any arriving gas far away. An imaginary wavenumber is from DFT's curvature along a direction that the optimiser's model gave, so its size is a lower limit. Stiff vibrations are the harmonic ones above 1300 cm⁻¹, of the atoms around the reacting bonds alone. Bader's charges are left out where their basins were doubtful, and on a slab with covalent bonds between like atoms, where their signs can mislead. Löwdin's are on another scale, and are too positive by the electrons that their orbitals miss, as their mean shows. A slab's gap and edges are those of the whole thin slab at its k-points, surface states and underside included, so they aren't the material's own. Those points omit Γ, so they can overstate even the slab's gap, and serve only to compare states. The dipole is the whole cell's, and is positive where its positive end is on top.", "in_order": [{"state": "the surface before the step", "is": "a minimum", "energy_eV": 0.0, "lengths_Å": {"H146–Ge12": 4.89, "B145–H146": 1.2}, "stiff_vibrations_per_cm": [2559], "bonded_neighbours_Å": {"Ge12": "Ge24 2.39, Ge28 2.39, Si11 2.40", "B145": "H146 1.20, Si15 1.98, Si11 2.01, Si27 2.12", "H146": "B145 1.20"}, "loewdin_charges_e": {"Ge12": 0.18, "B145": -0.56, "H146": 0.09, "mean of all atoms": 0.04}, "gap_eV": {"r²SCAN+rVV10": 0.72, "HSE06-D3(BJ)": 1.09}, "band_edges_from_the_vacuum_eV": {"r²SCAN+rVV10": {"highest_filled": -5.21, "lowest_empty": -4.49}, "HSE06-D3(BJ)": {"highest_filled": -5.34, "lowest_empty": -4.25}}, "dipole_e_Å": -0.26}, {"state": "the path's start", "is": "a minimum", "energy_eV": 0.0, "lengths_Å": {"H146–Ge12": 4.89, "B145–H146": 1.2}, "stiff_vibrations_per_cm": [2559], "bonded_neighbours_Å": {"Ge12": "Ge24 2.39, Ge28 2.39, Si11 2.40", "B145": "H146 1.20, Si15 1.98, Si11 2.01, Si27 2.12", "H146": "B145 1.20"}, "loewdin_charges_e": {"Ge12": 0.18, "B145": -0.56, "H146": 0.09, "mean of all atoms": 0.04}, "gap_eV": {"r²SCAN+rVV10": 0.72, "HSE06-D3(BJ)": 1.09}, "dipole_e_Å": -0.26}, {"state": "the saddle", "is": "a saddle", "energy_eV": 2.05, "lengths_Å": {"H146–Ge12": 1.69, "B145–H146": 1.71}, "angles_deg": {"B145–H146–Ge12": 95}, "imaginary_wavenumber_per_cm": 812, "stiff_vibrations_per_cm": [1467], "bonded_neighbours_Å": {"Ge12": "H146 1.69, Ge28 2.43, Ge24 2.59, Si11 2.47, B145 2.51", "B145": "Si11 1.95, Si15 2.03, Si27 2.53, Ge12 2.51", "H146": "Ge12 1.69"}, "loewdin_charges_e": {"Ge12": 0.14, "B145": -0.31, "H146": 0.03, "mean of all atoms": 0.04}, "gap_eV": {"r²SCAN+rVV10": 0.7, "HSE06-D3(BJ)": 1.07}, "dipole_e_Å": -0.26}, {"state": "the path's end", "is": "a minimum", "energy_eV": 0.62, "lengths_Å": {"H146–Ge12": 1.54, "B145–H146": 3.98}, "stiff_vibrations_per_cm": [2060], "bonded_neighbours_Å": {"Ge12": "H146 1.54, Ge28 2.42, Ge24 2.43, Si11 2.45", "B145": "Si15 1.91, Si11 1.94, Si27 2.13", "H146": "Ge12 1.54"}, "loewdin_charges_e": {"Ge12": 0.1, "B145": -0.34, "H146": -0.01, "mean of all atoms": 0.04}, "gap_eV": {"r²SCAN+rVV10": 0.71, "HSE06-D3(BJ)": 1.06}, "dipole_e_Å": -0.27}]}, "structures": {"about": "Positions in Å of the reacting groups and the atoms that hold them, with the vacuum along +z. The slab is periodic in its plane, so two bonded atoms may be printed a cell apart. The minima and saddles are r²SCAN+rVV10's.", "the path's start": "Si11 8.42 7.96 15.42; Ge12 10.75 7.74 14.88; Si15 8.62 11.35 15.30; Ge24 11.50 5.58 14.19; Si27 7.82 9.61 13.76; Ge28 11.53 9.80 13.96; B145 7.62 9.75 15.86; H146 6.44 9.75 16.05", "the saddle": "Si11 8.19 7.79 15.05; Ge12 10.64 8.01 15.23; Si15 8.83 11.21 15.29; Ge24 11.38 5.71 14.28; Si27 7.87 9.63 13.73; Ge28 11.50 9.84 13.89; B145 8.70 9.35 16.10; H146 10.24 8.85 16.65", "the path's end": "Si11 8.50 7.92 15.30; Ge12 10.95 7.79 15.29; Si15 8.50 11.44 15.26; Ge24 11.44 5.69 14.17; Si27 7.92 9.65 13.75; Ge28 11.50 9.76 14.02; B145 7.98 9.71 15.87; H146 11.41 7.88 16.76"}, "notes_on_the_results": {"doubts": ["As relaxed, the surface differs from the surface as it was built and described: it has gained 1 Si–B bond.", "The search met a form of the surface 0.16 eV below the one that it began from, and energies count from the lower. A state that doesn't share that form may be too high by about as much."]}, "run_times": ["relaxations with the learned potential PET-MAD and D3(BJ) (146 atoms): 57 s on 8 vCPUs (AMD EPYC).", "r²SCAN+rVV10 relaxation in our DFT code, with the learned potential PET-MAD choosing the steps, 9 runs (146 to 148 atoms): 80 to 589 s each on 16 vCPUs (AMD EPYC, AMD EPYC 9755, Intel Xeon).", "r²SCAN+rVV10 single point in our DFT code, with a search for lower electronic states, 11 runs (146 atoms): 201 to 1,100 s each on 16 vCPUs (AMD EPYC, AMD EPYC 9755, Intel Xeon).", "search for the step's paths with the learned potential PET-MAD and D3(BJ) (146 atoms): 617 s on 16 vCPUs (AMD EPYC).", "r²SCAN+rVV10 search for saddles and their ends in our DFT code, with the learned potential PET-MAD choosing the steps (146 atoms): 2,926 s on 16 vCPUs (Intel Xeon).", "rev-vdW-DF2 single point in our DFT code, with a search for lower electronic states (146 atoms): 280 s on 16 vCPUs (AMD EPYC).", "RPBE single point in our DFT code, with a search for lower electronic states (146 atoms): 197 s on 16 vCPUs (AMD EPYC).", "HSE06-D3(BJ) single point in our DFT code, with a search for lower electronic states (146 atoms): 2,624 s on 16 vCPUs (Intel Xeon).", "rev-vdW-DF2 single points on 3 structures in our DFT code, with a search for lower electronic states (146 atoms): 279 s on 16 vCPUs (AMD EPYC).", "RPBE single points on 3 structures in our DFT code, with a search for lower electronic states (146 atoms): 829 s on 16 vCPUs (Intel Xeon).", "HSE06-D3(BJ) single points on 3 structures in our DFT code, with a search for lower electronic states (146 atoms): 9,472 s on 16 vCPUs (Intel Xeon).", "r²SCAN+rVV10 force constants by finite differences in our DFT code, 4 runs (146 atoms): 790 to 2,352 s each on 16 vCPUs (AMD EPYC, Intel Xeon).", "search for the lowest product with the learned potential PET-MAD and D3(BJ) (146 atoms): 515 s on 16 vCPUs (AMD EPYC)."]}